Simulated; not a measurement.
{"formula": "NaCeVF6", "space_group": "P-31c", "property": "effective masses", "method": {"name": "r²SCAN+U without spin–orbit coupling or phonons, as the bare bands' conductivity masses, averaged over each edge's carriers at 300 K", "program": "The DFT code and BoltzTraP2 26.3.1"}, "notes": ["A carrier's mass is the harmonic mean over directions.", "The distance to the next band is the least at one k-point, among the states within 0.1 eV of the edge.", "The moments are held in their order, which a real crystal may have lost at 300 K. Another order, even of nearly the same energy, can halve or double a heavy mass.", "Values are capped at 50 mₑ. A heavier mass is only rough, and the interpolation's noise can make it far too light.", "These masses can depend strongly on the U, and with the same U two codes differed by a quarter in one of our tests. Real carriers in such a crystal may hop as small polarons, which are left out.", "Coordinates of k are in the reciprocal axes of the conventional cell.", "The remaining notes are on the crystal's structure and ground state.", "In our tests on five chlorides and bromides, the gap in r²SCAN with a U was up to 1.5 eV too narrow. We have tested no fluoride, whose gap may be several eV too narrow.", "r²SCAN+U can choose the wrong magnetic order, or give one to a crystal that really has none."], "caution": "Some of these results are doubtful; see the notes after them.", "structure": {"cell": {"a": 5.869, "c": 8.825}, "sites": [["Na", "2b", 0, 0, 0], ["Ce", "2c", "1/3", "2/3", 0.25], ["V", "2d", "2/3", "1/3", 0.25], ["F", "12i", 0.0314, 0.3611, 0.6281]], "relaxed_in": "r²SCAN+U (U = 1 eV on Ce and 1 eV on V)", "starting_structure": "a calculated one from the Alexandria database"}, "values": {"electron_mass_mₑ": "over 50", "electron_masses_by_direction_mₑ": {"in the ab plane": "over 50", "along c": "over 50"}, "electron_density_of_states_mass_mₑ": "over 50", "conduction_bottom_at": "A", "distance_to_the_next_conduction_band_of_its_spin_eV": 0.0, "hole_mass_mₑ": "over 50", "hole_masses_by_direction_mₑ": {"in the ab plane": "over 50", "along c": "over 50"}, "hole_density_of_states_mass_mₑ": 49, "effective_density_of_valence_states_at_300_K_per_cm3": 8.5e+21, "valence_top_at": "near k = (0.21, 0.18, 0.49)", "distance_to_the_next_valence_band_of_its_spin_eV": 0.01}, "ground_state": {"method": "r²SCAN+U", "program": "dft", "energy_above_hull_meV_per_atom": 113, "magnetic_order": "antiferromagnetic", "kind_of_order_is_decided_in_this_method": false}, "notes_on_the_results": {"notes": ["The conduction band comes within 0.02 eV of its bottom at a point near k = (0.21, 0.18, 0.49) too.", "Electrons, whose edge lies at A: 540 mₑ in the ab plane and over 100000 along c, with a harmonic mean of 810. Their band comes within 0.02 eV of that edge at a point near k = (0.21, 0.18, 0.49), where the gap counts as direct. Their density-of-states mass, with all bands and valleys, is 56 mₑ. Two bands of one spin meet at the edge, to within 5 meV.", "Holes, whose edge lies at a point near k = (0.21, 0.18, 0.49): 170 mₑ in the ab plane and 2300 along c, with a harmonic mean of 240. Their density-of-states mass, with all bands and valleys, is 48.5 mₑ. At the edge's own wavevector, the next band of its spin lies 0.03 eV lower. Among the states within 0.1 eV of the edge, that vertical distance falls to about 0.01 eV.", "HSE06 puts the conduction bottom at Γ, so the electrons' masses may differ from these.", "HSE06 puts the valence top at L, so the holes' masses may differ from these.", "The gap of these bands, 1.82 eV, is well under HSE06's, 3.69, but HSE06 can overstate the gaps of such compounds, so either may be the nearer.", "The conduction band may be cerium's 4f, which r²SCAN misplaces.", "The remaining notes are on the crystal's structure and ground state.", "The magnetic order is undecided, since the lowest states are too close to rank with confidence."], "on_the_method": {"known_error": "We have no test on magnets or on bands as narrow as its electrons' and holes', whose masses depend strongly on the functional and the U, and whose real carriers often hop as small polarons."}}, "run_times": {"this_property": ["r²SCAN+U single point with band energies, 5 runs (18 atoms, 245 k-points, spin-polarised): from 58 s (bands at 2 k-points) to 3.4 min (bands at 320 k-points) on 16 vCPUs (Intel Xeon), summing to 9.7 min.", "BoltzTraP2, band interpolation and Boltzmann transport (18 atoms, 14 bands, 32 irreducible k-points): 6 s on 4 vCPUs (AMD EPYC).", "Together these used 2.6 vCPU-hours."]}}